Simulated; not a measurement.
{"formula": "PbSnTe2", "space_group": "P4/mmm", "property": "point defect", "of": {"defect": "Te vacancy", "site": ["Te", "1c", 0.5, 0.5, 0]}, "method": {"name": "DD-RSH-CAM supercell at one k-point, with the atoms held where r²SCAN+rVV10 left them after a search in PBEsol, and corrected for its size", "program": "VASP 6.6.1, with our DFT code for the band gap and the permittivities, and pydefect 0.10.1 for the correction", "known_error": "Seven anion vacancies' levels were 0.2 eV from measured ones on average."}, "notes": ["Those differ slightly, which adds to the error of any difference between the runs, and can by itself fail a check.", "The remaining notes are on the crystal's structure and ground state.", "Without spin–orbit coupling, the gap in r²SCAN+rVV10 of a compound of Pb, Bi or Po can be far wider than the real one, as it is in PbTe and Bi₂Te₃.", "With spin–orbit coupling a gap in r²SCAN+rVV10 is usually too narrow, so it needn't be nearer the real one than the gap without."], "caution": "Some of these results are doubtful; see the notes after them.", "values": {"host_band_gap_eV": 0.1, "stable_charges": null, "transition_levels": [{"charges": "0/-1", "above_valence_band_eV": null, "below_conduction_band_eV": null}, {"charges": "-1/-2", "above_valence_band_eV": null, "below_conduction_band_eV": null}]}, "structure": {"cell": {"a": 4.537, "c": 6.414}, "sites": [["Pb", "1a", 0, 0, 0], ["Sn", "1d", 0.5, 0.5, 0.5], ["Te", "1b", 0, 0, 0.5], ["Te", "1c", 0.5, 0.5, 0]], "relaxed_in": "r²SCAN+rVV10", "starting_structure": "an ordered model of a disordered alloy, made by putting other elements into a structure from the Materials Project or the Crystallography Open Database and relaxing it with the learned potential PET-OMat"}, "ground_state": {"method": "r²SCAN+rVV10", "program": "our DFT code", "energy_above_hull_meV_per_atom": 8, "magnetic_order": "none"}, "notes_on_the_results": {"notes": ["Charges from +2 to −4 were calculated, in a supercell of 48 atoms whose images lie 12.0 Å apart. There, at one mean-value k-point, away from Γ, VASP relaxed 26 defect structures with PBEsol, and then, with r²SCAN+rVV10, the best at each charge that the defect held. A relaxation stops, often at its first step in the second functional, once it is predicted to gain under 4 meV more in the first or 8 meV in the second, and that gain is counted. One that runs out of steps may have up to 50 meV left. The size correction (after Kumagai and Oba) uses a static permittivity taken as over 200. In our DFT code's perturbation theory with r²SCAN a polar vibration is imaginary, at 43i cm⁻¹, perhaps only for want of k-points, and that vibration is taken as real and very soft. That functional gives this crystal a direct gap of only 0.16 eV, so the permittivity is a rough one, from a coarse k-mesh that avoids the points of high symmetry. Of two sites it is on the one that is lowest at a charge of +2, by 0.01 eV in PBEsol. Its other charges were started only there, and on another site its levels may differ.", "VASP then ran DD-RSH-CAM on three of the defect's structures and on the perfect cell, with the atoms held. Those are the states that were stable in r²SCAN or might become so, and the hybrid hasn't tested any other charge. The valence-band top is the perfect cell's highest level, moved by r²SCAN's step from its k-point to the true top, and the gap of 0.1 eV is DD-RSH-CAM's by our DFT code. Spin–orbit coupling is left out, and may narrow that gap by up to about 1 eV. DD-RSH-CAM's share of exact exchange falls from 100% at short range to 3% at long range, which is the inverse of the crystal's electronic permittivity, and is half way between at 0.4 Å.", "The study in r²SCAN has these doubts. A charge more negative than −2 would be unusual for this defect, and isn't counted. Whether a charge more positive than −3 is stable isn't known, since that turns on an energy that this method can't give. Whether a charge more negative than −3 is stable isn't known, since that turns on an energy that this method can't give. The hybrid ran only on its structures, so a level beside a charge of −4 isn't settled here either.", "As the Fermi level rises through the gap, the defect's charge seems to go from 0 to −1, then −2, then −3, then −4. (0/−1) isn't settled: at a charge of 0, a further hole may well be held like the one before it, but this method can't show by how much. (−1/−2) isn't settled: at a charge of −1, a further hole may well be held like the one before it, but this method can't show by how much. (−2/−3) isn't settled: at a charge of −2, a further hole may well be held like the one before it, but this method can't show by how much. (−3/−4) isn't settled: at a charge of −3, its hole might trap itself in so polar a crystal, and no distortion that would trap it was calculated. It isn't known whether the defect can turn positive.", "Counting from the valence-band top, the study from r²SCAN+rVV10's energies, in HSE06's gap of 0.3 eV, has (0/−1) not settled; (−1/−2) not settled; (−2/−3) not settled; (−3/−4) not settled. Not all of that study's levels are settled.", "At a charge of −4, one Sn atom nearby moves 3.0 Å, into the empty site, and then has 1 Sn at 2.94 Å and 4 Pb at 2.96 to 3.02 Å.", "At a charge of −4 the defect has more electrons than its kind usually holds. The extra electrons may be trapped on the host's atoms beside it, and no run shows whether they would be lower if trapped far away. Not every starting structure settled in the search for a distortion that traps a hole at a charge of −2, so a lower state at a charge of −1 may have been missed.", "These further numbers aren't settled. By DD-RSH-CAM's own states, at −2, −3 and −4, (−3/−4) lies 0.19 eV inside the valence band, and (−2/−3) lies 0.19 eV inside the valence band.", "At a charge of −4 it has in effect become Sn on Te's site beside a vacancy of Sn. No barrier to that change was calculated, so a plain vacancy may persist, with other levels. Only the nearest neighbours are listed, so longer bonds may be left out.", "Another form of this crystal is 3 meV per atom lower, so this one may be unstable to a distortion that this supercell can't hold."]}, "run_times": {"this_property": ["Our DFT code, r²SCAN DFPT permittivity and Born charges with their ground state (4 atoms, 256 k-points, 1,372-point k-mesh for the density and further k-points of its own for the field's response): 3.1 min on 4 vCPUs (AMD EPYC).", "Our DFT code, RPA@r²SCAN dielectric matrix at one q-point with its ground state (4 atoms, 4 k-points, 1,185 empty bands, 150 eV screening cutoff): 7 s on 16 vCPUs (AMD EPYC).", "Our DFT code, DD-RSH-CAM single point (4 atoms, 108 k-points): 92 s on 16 vCPUs (Intel Xeon).", "Our DFT code, DD-RSH-CAM's screened stand-in single point with band energies, 4 runs (4 atoms, 108 k-points): from 21 s (bands at 1 k-point) to 52 s (bands at 4 k-points) on 16 vCPUs, summing to 2.2 min.", "Our DFT code, r²SCAN single point, 2 runs (4 atoms): 3 s (256 k-points) and 4 s (64 k-points) on 4 vCPUs.", "Our DFT code, r²SCAN single point with band energies, 4 runs (4 atoms, 245 k-points): from 4 s (bands at 4 k-points) to 7 s (bands at 100 k-points) on 4 vCPUs, summing to 22 s.", "Our DFT code, HSE06 single point with band energies, 4 runs (4 atoms, 108 k-points): from 21 s (bands at 1 k-point) to 33 s (bands at 4 k-points) on 16 vCPUs (AMD EPYC), summing to 1.8 min.", "Our DFT code, r²SCAN DFPT permittivity and Born charges with their ground state (4 atoms, 64 k-points): 60 s on 4 vCPUs (AMD EPYC 9R45).", "Our DFT code, r²SCAN DFPT Γ-point phonons with their ground state (4 atoms, 64 k-points): 3.6 min on 4 vCPUs (Intel Xeon 6975P-C).", "pydefect, finite-size charge corrections, 30 runs: 2 to 3 s each on 4 vCPUs (AMD EPYC), summing to 65 s.", "Its runs, timed or not, include those on the perfect crystal, and the semilocal search for the defect's structures."]}}